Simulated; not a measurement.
{"formula": "TaNi4Zn5", "space_group": "P4/mmm", "property": "Bader charges", "method": {"name": "r²SCAN, with Bader's analysis of the density", "program": "our DFT code", "known_error": "In our tests on over 100 crystals, our DFT code's and VASP's mean charges of an element differed by 0.01 e in the median, and by about 0.3 e at most, in perchlorates, where our DFT code's match a calculation with all the electrons."}, "notes": ["Sites are numbered by element in the order of the structure's list, and are given only where an element's atoms differ by 0.05 e or more.", "A Bader charge is not an oxidation state: in a salt it's usually smaller, and in an alloy it also counts how the atoms share the space.", "Our own script averages the atoms' charges, and gives any maximum of the density on a bond between two like atoms of a non-metal or metalloid to those atoms.", "Electrons between the atoms, as in an electride, count as an atom's unless the density has a maximum there.", "The values leave out spin–orbit coupling."], "structure": {"cell": {"a": 2.829, "c": 15.491}, "sites": [["Ta", "1a", 0, 0, 0], ["Ni", "2g", 0, 0, 0.2201], ["Ni", "2g", 0, 0, 0.4064], ["Zn", "1d", 0.5, 0.5, 0.5], ["Zn", "2h", 0.5, 0.5, 0.126], ["Zn", "2h", 0.5, 0.5, 0.3127]], "relaxed_in": "r²SCAN", "starting_structure": "a calculated one from the Alexandria database"}, "values": {"mean_charges_e": {"Ta": 0.56, "Ni": -0.24, "Zn": 0.08}, "charges_of_unlike_sites_e": {"Zn1": 0.23, "Zn2": -0.14, "Zn3": 0.23}, "mean_basin_volumes_Å3": {"Ta": 16.3, "Ni": 12.1, "Zn": 11.8}}, "ground_state": {"method": "r²SCAN", "program": "our DFT code", "energy_above_hull_meV_per_atom": 57, "magnetic_order": "none"}, "run_times": {"this_property": ["Our DFT code, r²SCAN single point with Bader charges (10 atoms, 676 k-points): 31 s on 4 vCPUs (AMD EPYC)."]}}